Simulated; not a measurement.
{"formula": "Ba2CuRuO6", "space_group": "I4/mmm", "property": "electric field gradients and quadrupole couplings", "method": {"name": "r²SCAN+U (U = 3 eV on Cu)", "program": "dft", "known_error": "In our tests on 74 crystals, none a known magnet or with a U, 83 quadrupole couplings lay typically 10% from the measured ones, but small ones can be far off, and in four salts with nearly degenerate d orbitals Fe's Mössbauer splittings were mostly 1.6 to 3 times too large."}, "notes": ["The gradients are for atoms at rest. Vzz is the tensor's principal value of largest size. A coupling is the size of eQVzz/h, for the isotope's tabulated quadrupole moment Q (Stone, IAEA, INDC(NDS)-0833, 2021). A site's number counts its element's sites in the structure's order.", "The gradients are those of the magnetic state, whose order, uneven filling of the orbitals or slight distortion can give a site a gradient or an asymmetry that the structure's symmetry forbids. Where it makes a site's atoms differ, the largest is given. An NQR line leaves out the hyperfine field of that order, which would split it.", "The remaining notes are on the crystal's structure and ground state.", "r²SCAN+U can choose the wrong magnetic order, or give one to a crystal that really has none."], "caution": "Some of these results are doubtful; see the notes after them.", "structure": {"cell": {"a": 5.536, "c": 8.583}, "sites": [["Ba", "4d", 0, 0.5, 0.25], ["Cu", "2a", 0, 0, 0], ["Ru", "2b", 0, 0, 0.5], ["O", "4e", 0, 0, 0.2779], ["O", "8h", 0.2531, 0.2531, 0]], "relaxed_in": "r²SCAN+U (U = 3 eV on Cu)", "starting_structure": "a calculated one from the Alexandria database"}, "values": {"sites": {"Ba": {"Vzz_1e21_V_per_m2": -1.91, "asymmetry": 0.0, "isotope": "137Ba", "quadrupole_coupling_size_MHz": 10.9, "highest_NQR_line_MHz": 5.45}, "Cu": {"Vzz_1e21_V_per_m2": -19.6, "asymmetry": 0.0, "Vzz_axis": "along c", "isotope": "63Cu", "quadrupole_coupling_size_MHz": 104, "highest_NQR_line_MHz": 52.0}, "Ru": {"Vzz_1e21_V_per_m2": -6.43, "asymmetry": 0.0, "isotope": "101Ru", "quadrupole_coupling_size_MHz": 71.5, "highest_NQR_line_MHz": 21.4}, "O1": {"Vzz_1e21_V_per_m2": 4.95, "asymmetry": 0.0, "isotope": "17O", "quadrupole_coupling_size_MHz": 3.06, "highest_NQR_line_MHz": 0.919}, "O2": {"Vzz_1e21_V_per_m2": 9.23, "asymmetry": 0.05, "isotope": "17O", "quadrupole_coupling_size_MHz": 5.71, "highest_NQR_line_MHz": 1.71}}}, "ground_state": {"method": "r²SCAN+U", "program": "dft", "energy_above_hull_meV_per_atom": 27, "magnetic_order": "antiferromagnetic", "kind_of_order_is_decided_in_this_method": false}, "notes_on_the_results": {"notes": ["By Löwdin's projections, Cu's d orbitals hold 9.22 electrons, and dxy + dx²−y² − (dxz + dyz)/2 − dz² is −0.68, with z along the axis of Vzz. These counts move charge from anions to cations, so they compare only between sites with like neighbours, and to about 0.03 electron. A positive imbalance makes Vzz more positive, but uneven p orbitals, which aren't counted, often outweigh it.", "At Ba, Ru, O1 and O2, a coarser mesh of k-points may change the gradient by up to a quarter, or by 0.04 × 10²¹ V/m² where it is small.", "The remaining notes are on the crystal's structure and ground state.", "The crystal's relaxation began in space group I4mm with 10 atoms in the primitive cell, and ended within 0.03 Å of the higher symmetry of space group I4/mmm.", "The magnetic order is undecided, since the lowest states are too close to rank with confidence.", "The Cu and Ru ions lie on a symmetry axis and, by a rough count from the net moment, may have their d level partly filled. Uniform strains that split it led to no clearly lower state, but no run started from a Jahn–Teller distortion that alternates from ion to ion. So r²SCAN+U could have missed a gap that needs such a distortion, or an order of the orbitals or charges.", "The electrons with a U may settle in several states, and this is the lowest that a search found in this cell.", "The crystal comes out as a metal with its U, which suits insulators: a U favours moments, and an order of charges or orbitals that would open a gap can be missed.", "The ground state leaves out spin–orbit coupling, which is strong on Ru, and can change or remove the moments, and with them the order and any gap."]}, "run_times": {"this_property": ["r²SCAN+U single point with electric field gradients, 2 runs (20 atoms, spin-polarised): 38 s (384 k-points) and 66 s (720 k-points) on 16 vCPUs (AMD EPYC).", "r²SCAN+U single point (20 atoms, 392 k-points, spin-polarised): 28 s on 16 vCPUs (AMD EPYC).", "Together these used 35 vCPU-minutes."]}}